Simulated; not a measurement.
{"formula": "YAg(CO3)2", "space_group": "C2/c", "property": "refractive index and optical absorption", "method": {"name": "r²SCAN by independent particles, moved to HSE06's gap, without excitons, local fields, phonons or spin–orbit coupling", "program": "dft", "known_error": "In our tests on 54 crystals with direct gaps over 1.2 eV, it missed the refractive index measured below the gap by 3% on average, while Abbe numbers were about a quarter too high, and absorption near the edge was often only half the measured."}, "notes": ["Local fields, which are strong in a molecule or a molecular ion, would lower the index most along its bonds, and can halve the birefringence, though they hardly changed a carbonate's.", "The remaining notes are on the crystal's structure and ground state.", "r²SCAN puts Cu's and Ag's filled d levels too high, so such a compound's gap is typically 0.8 to 1.5 eV too narrow, and can close."], "values": {"refractive_index_at_long_wavelengths": 1.74, "electronic_permittivity": 3.04, "refractive_index_at_589_nm": 1.76, "refractive_index_at_589_nm_by_polarisation": {"along b": 1.71, "at 6° from c": 1.76, "nearly perpendicular to the bc plane": 1.82}, "birefringence_at_long_wavelengths": 0.107, "birefringence_at_589_nm": 0.113, "abbe_number": 51, "onset_of_direct_absorption_at_1_per_μm_eV": 5.62, "onset_above_band_gap_eV": 0.66, "onset_of_direct_absorption_at_10_per_μm_eV": 7.0, "direct_absorption_at_589_nm_per_μm": 0, "efficiency_of_an_ideal_solar_cell_0.5_μm_thick_by_direct_absorption_percent": 0.0}, "structure": {"cell": {"a": 9.583, "b": 8.234, "c": 7.195, "beta": 119.97}, "sites": [["Ag", "4e", 0, 0.0704, 0.25], ["Y", "4e", 0, 0.5873, 0.25], ["C", "8f", 0.239, 0.3642, 0.2792], ["O", "8f", 0.0932, 0.3753, 0.1169], ["O", "8f", 0.1537, 0.2151, 0.7327], ["O", "8f", 0.2364, 0.0565, 0.5526]], "relaxed_in": "r²SCAN", "starting_structure": "a calculated one from the Alexandria database"}, "ground_state": {"method": "r²SCAN", "program": "dft", "energy_above_hull_meV_per_atom": 9, "magnetic_order": "none"}, "notes_on_the_results": {"notes": ["Every transition is moved up by 1.32 eV, which makes the least direct gap 4.97 eV, as in HSE06. That is also its band gap, to within 0.02 eV.", "The transition across r²SCAN's least direct gap, at Γ, is forbidden or nearly so: its Kane energy 2|p|²/m is under 0.01 eV. The first transition at that point whose mean Kane energy is 1 eV or more lies 1.89 eV higher.", "Direct absorption that is under 1 per μm, but can still matter in a thick piece, begins at the least direct gap of 4.97 eV.", "Some polarisation reaches 1 per μm at 5.46 eV, and at 6.18 eV all of them do, a spread of 0.72 eV. The first polarisation lies at 30° from a and the last at 46° from a, 76° apart.", "Up to 12 eV, the mean ε₂, smoothed, has a peak of 5.2 at 9.4 eV.", "The onsets share the error of HSE06's gap. In our tests on crystals other than halides to which it gave 4 to 6 eV, HSE06 missed 14 measured band gaps by 0.4 eV on average, nearly always too narrow, and 28 edges of absorption by as much, either way."]}, "run_times": {"this_property": ["HSE06 single point with band energies (20 atoms, 3×3×3 k-mesh, bands at 6 k-points): 23 s on 16 vCPUs (AMD EPYC).", "r²SCAN single point with independent-particle optics, 2 runs (20 atoms, 75 k-points): 18 s (1 k-point for the optics, 44 empty bands) and 6.4 min (66 empty bands) on 4 vCPUs (AMD EPYC).", "Together these used 33 vCPU-minutes."]}}